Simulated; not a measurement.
{"formula": "Na2BiSnBr8", "space_group": "P2/m", "property": "refractive index and optical absorption", "method": {"name": "r²SCAN+rVV10 by independent particles, moved to HSE06's gap, without excitons, local fields, phonons or spin–orbit coupling", "program": "dft", "known_error": "We have no test on magnets, and in our tests on 54 other crystals with direct gaps over 1.2 eV, it missed the refractive index measured below the gap by 3% on average."}, "notes": ["The onsets share the error of HSE06's gap. We have no test on such magnets, and in our tests on 44 magnetic insulators of 3d metals HSE06 missed the measured gap by 0.7 eV on average.", "The remaining notes are on the crystal's structure and ground state.", "Without spin–orbit coupling, the gap in r²SCAN+rVV10 of a compound of Pb, Bi or Po can be far wider than the real one, as it is in PbTe and Bi₂Te₃.", "r²SCAN+rVV10 can choose the wrong magnetic order, or give one to a crystal that really has none."], "caution": "Some of these results are doubtful; see the notes after them.", "values": {"refractive_index_at_long_wavelengths": 2.63, "electronic_permittivity": 6.92, "refractive_index_at_589_nm": 2.16, "refractive_index_at_589_nm_by_polarisation": {"at 39° from c": 1.89, "along b": 2.25, "at 36° from a": 2.32}, "birefringence_at_long_wavelengths": 1.262, "birefringence_at_589_nm": 0.435, "abbe_number": null, "onset_of_direct_absorption_at_1_per_μm_eV": 0.84, "onset_above_band_gap_eV": 0.08, "onset_of_direct_absorption_at_10_per_μm_eV": 0.84, "direct_absorption_at_589_nm_per_μm": 1.0, "efficiency_of_an_ideal_solar_cell_0.5_μm_thick_by_direct_absorption_percent": 10.0}, "structure": {"cell": {"a": 6.533, "b": 8.474, "c": 6.88, "beta": 93.33}, "sites": [["Na", "2i", 0, 0.2506, 0], ["Bi", "1g", 0.5, 0, 0.5], ["Sn", "1h", 0.5, 0.5, 0.5], ["Br", "2m", 0.2498, 0, 0.1528], ["Br", "2n", 0.2521, 0.5, 0.1676], ["Br", "4o", 0.2591, 0.2556, 0.6505]], "relaxed_in": "r²SCAN+rVV10", "starting_structure": "a calculated one from the Alexandria database"}, "ground_state": {"method": "r²SCAN+rVV10", "program": "dft", "energy_above_hull_meV_per_atom": 72, "magnetic_order": "antiferromagnetic"}, "notes_on_the_results": {"notes": ["Every transition is moved up by 0.48 eV, which makes the least direct gap 0.84 eV, as in HSE06. The band gap in HSE06 is 0.76 eV, and without phonons nothing is absorbed between the two.", "The transition across r²SCAN+rVV10's least direct gap is weak: its Kane energy 2|p|²/m is 0.12 eV, as a mean over polarisations. No transition at that point up to 3.0 eV higher has a mean Kane energy of 1 eV. But absorption is strong just above that gap, so the transition across the least direct gap doesn't describe the edge.", "Up to 8 eV, the mean ε₂, smoothed by 0.1 eV, has peaks of 0.84 at 2.5 eV, 8.3 at 4.7 eV and 4.1 at 7.2 eV.", "Light of 589 nm lies above the direct gap, so the index there is the real part of a complex one, which we haven't tested and which can change fast with the wavelength. The mean index rises by 0.0006 from 656 to 486 nm, for an Abbe number of 1973.4, which doesn't count, since the crystal absorbs at or near those wavelengths.", "Sunlight (AM1.5G) offers 57.0 mA/cm² above the band gap of 0.76 eV, of which a film 500 nm thick on a mirror, with no reflection at its front, absorbs 23.9 by direct transitions. With only the radiative loss of a perfect absorber with that gap, a film's efficiency would be 10.0%. That is as uncertain as the absorption near the edge.", "The shift exceeds the gap that it corrects, so the strength of the absorption near the edge is uncertain. Where that absorption is strong, the index is uncertain too, even at long wavelengths. In a magnet one shift for all transitions is crude, and those within an ion's own shell, which colour many such crystals, are missing. If p, d or f levels of Bi form a band edge, spin–orbit coupling mixes them, which can brighten a weak or forbidden transition, though not one that parity forbids."]}, "run_times": {"this_property": ["HSE06 single point with band energies, 3 runs (24 atoms, 12 k-points, spin-polarised): from 62 s (bands at 9 k-points) to 78 s (bands at 10 k-points) on 32 vCPUs (Intel Xeon), summing to 3.4 min.", "r²SCAN+rVV10 single point with independent-particle optics (24 atoms, 60 k-points, 235 bands, k·p interpolation between the k-points, spin-polarised): 3.4 min on 16 vCPUs (Intel Xeon).", "r²SCAN+rVV10 single point with independent-particle optics (24 atoms, 60 k-points, 1 k-point for the optics, 32 empty bands, spin-polarised): 76 s on 16 vCPUs (Intel Xeon).", "Together these used 3.1 vCPU-hours."]}}